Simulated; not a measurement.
{"formula": "Ag14Sn2Te9", "space_group": "P-1", "property": "spin–orbit splittings at the band edges", "method": {"name": "r²SCAN with spin–orbit coupling", "program": "dft", "known_error": "In our tests on 11 semiconductors with no atom heavier than tellurium, r²SCAN's split-off energies were typically 5% under the measured ones (in Carrier and Wei, arXiv:cond-mat/0403409), while its gaps are usually too narrow, and its spin splittings have had only one test against measurement (Sakano et al., arXiv:1205.3005)."}, "notes": ["The bands, and so the gap, were made self-consistent with spin–orbit coupling, with no atom moved.", "The crystal has an inversion, which with time reversal keeps every level twofold, so no band's spins are split.", "Coordinates of k are in the reciprocal axes of the conventional cell.", "The remaining notes are on the crystal's structure and ground state.", "r²SCAN+rVV10 puts Cu's and Ag's filled d levels too high, so such a compound's gap is typically 0.6 to 1.1 eV too narrow, and can close."], "caution": "The crystal's structure or ground state is in some doubt; see the notes after the results.", "values": {"r²SCAN_gap_without_the_coupling_eV": 0.53, "r²SCAN_gap_with_the_coupling_eV": 0.48, "valence_top_at": "near k = (−0.04, 0.05, 0.11)", "conduction_bottom_at": "Γ", "valence_spin_splitting_meV": 0, "valence_spin_splitting_coefficient_α_eV_Å": 0, "conduction_spin_splitting_meV": 0, "conduction_spin_splitting_coefficient_α_eV_Å": 0}, "structure": {"cell": {"a": 7.571, "b": 8.73, "c": 10.866, "alpha": 86.82, "beta": 83.51, "gamma": 64.55}, "sites": [["Ag", "2i", 0.0248, 0.6474, 0.0365], ["Ag", "2i", 0.0455, 0.9359, 0.7417], ["Ag", "2i", 0.0738, 0.5914, 0.5729], ["Ag", "2i", 0.1682, 0.8521, 0.4435], ["Ag", "2i", 0.3158, 0.0551, 0.0752], ["Ag", "2i", 0.3328, 0.7047, 0.8932], ["Ag", "2i", 0.3293, 0.0211, 0.5981], ["Sn", "2i", 0.4182, 0.3038, 0.6918], ["Te", "1a", 0, 0, 0], ["Te", "2i", 0.0018, 0.3225, 0.6927], ["Te", "2i", 0.2781, 0.1112, 0.3327], ["Te", "2i", 0.363, 0.3387, 0.9657], ["Te", "2i", 0.3949, 0.661, 0.638]], "relaxed_in": "r²SCAN+rVV10", "starting_structure": "a calculated one from the Alexandria database"}, "ground_state": {"method": "r²SCAN+rVV10", "program": "dft", "energy_above_hull_meV_per_atom": 79, "magnetic_order": "none"}, "notes_on_the_results": {"notes": ["Without the coupling, neither edge is a threefold level that lies clear of the other bands, so no split-off energy is given.", "The remaining notes are on the crystal's structure and ground state.", "Started from a learned potential's guess instead, DFT relaxes the crystal into another form, with space group P-1 and 25.48 Å³ per atom, which is 7 meV per atom lower, and which the energy above the hull doesn't count."]}, "run_times": {"this_property": ["r²SCAN single point, 2 runs (25 atoms): 25 s (18 k-points) and 70 s (75 k-points) on 16 vCPUs (Intel Xeon).", "r²SCAN single point with band energies, 2 runs (25 atoms, 48 k-points): 54 s (bands at 45 k-points) and 2.9 min (bands at 129 k-points) on 16 vCPUs (Intel Xeon).", "r²SCAN+SOC single point with band energies (25 atoms, 24 k-points, with a search for the band edges over many further k-points): 65 s on 16 vCPUs (Intel Xeon).", "Together these used 1.7 vCPU-hours."]}}